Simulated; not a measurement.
{"formula": "C5H5NIBr", "space_group": "P-1", "property": "spin–orbit splittings at the band edges", "method": {"name": "r²SCAN with spin–orbit coupling", "program": "dft", "known_error": "In our tests on 11 semiconductors with no atom heavier than tellurium, r²SCAN's split-off energies were typically 5% under the measured ones (in Carrier and Wei, arXiv:cond-mat/0403409), while its gaps are usually too narrow, and its spin splittings have had only one test against measurement (Sakano et al., arXiv:1205.3005)."}, "notes": ["The bands, and so the gap, were made self-consistent with spin–orbit coupling, with no atom moved.", "The crystal has an inversion, which with time reversal keeps every level twofold, so no band's spins are split.", "Coordinates of k are in the reciprocal axes of the conventional cell.", "The remaining notes are on the crystal's structure and ground state.", "In a crystal of molecules, the gap in r²SCAN+rVV10 was typically 35 to 45% narrower than by G₀W₀ in our tests.", "With spin–orbit coupling a gap in r²SCAN+rVV10 is usually too narrow, so it needn't be nearer the real one than the gap without."], "values": {"r²SCAN_gap_without_the_coupling_eV": 2.16, "r²SCAN_gap_with_the_coupling_eV": 1.92, "valence_top_at": "zone-boundary point k = (0, 0.5, 0)", "conduction_bottom_at": "zone-boundary point k = (0, 0.5, 0.5)", "valence_spin_splitting_meV": 0, "valence_spin_splitting_coefficient_α_eV_Å": 0, "conduction_spin_splitting_meV": 0, "conduction_spin_splitting_coefficient_α_eV_Å": 0}, "structure": {"cell": {"a": 4.911, "b": 8.37, "c": 9.323, "alpha": 77.47, "beta": 78.81, "gamma": 89.32}, "sites": [["C", "2i", 0.0077, 0.1279, 0.2335], ["C", "2i", 0.0143, 0.439, 0.2883], ["C", "2i", 0.134, 0.5907, 0.815], ["C", "2i", 0.1314, 0.7468, 0.8444], ["C", "2i", 0.1503, 0.165, 0.336], ["H", "2i", -0.0085, 0.9953, 0.785], ["H", "2i", 0.0277, 0.5577, 0.3155], ["H", "2i", 0.2475, 0.4923, 0.8704], ["H", "2i", 0.2679, 0.076, 0.4001], ["H", "2i", 0.2645, 0.338, 0.4372], ["N", "2i", 0.1548, 0.3181, 0.3577], ["I", "2i", 0.5055, 0.2404, 0.6495], ["Br", "2i", 0.3063, 0.7844, 0.9975]], "relaxed_in": "r²SCAN+rVV10", "starting_structure": "a measured one from the Crystallography Open Database"}, "ground_state": {"method": "r²SCAN+rVV10", "program": "dft", "energy_above_hull_meV_per_atom": 246, "magnetic_order": "none"}, "notes_on_the_results": {"notes": ["Without the coupling, the valence edge at the zone-boundary point k = (0, 0.5, 0) has three levels within 106 meV. With it, the second pair of levels there lies 75 meV lower than the first, and the third 312 meV lower. The closest fit to one threefold level has a split-off energy of 263 meV. That doesn't count as a value, since without the coupling another level lies only 134 meV beyond them, and may be among those pairs.", "Without the coupling, the conduction edge isn't a threefold level that lies clear of the other bands, so it gets no split-off energy.", "The remaining notes are on the crystal's structure and ground state.", "Its volume ends 5% smaller than in the measured structure from which it began. The calculation leaves out thermal and zero-point expansion."]}, "run_times": {"this_property": ["r²SCAN single point (26 atoms, 30 k-points): 13 s on 4 vCPUs (Intel Xeon).", "r²SCAN single point (26 atoms, 128 k-points): 16 s on 16 vCPUs (Intel Xeon).", "r²SCAN single point with band energies, 2 runs (26 atoms, 30 k-points): 5 s (bands at 14 k-points) and 6 s (bands at 108 k-points) on 16 vCPUs (AMD EPYC).", "r²SCAN+SOC single point with band energies (26 atoms, 30 k-points, with a search for the band edges over many further k-points): 17 s on 16 vCPUs (Intel Xeon).", "Together these used 13 vCPU-minutes."]}}